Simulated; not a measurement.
{"formula": "La2Cu2AsO2Se", "space_group": "P4mm", "property": "plasma frequency and Fermi velocity", "method": {"name": "r²SCAN", "program": "The DFT code and BoltzTraP2 26.3.1", "known_error": "In our tests on 28 metals, its plasma frequencies missed the measured ones by 13% in the median and were mostly too high, most of all in the magnets Fe and FeSn, at 1.7 and 2.6 times the measured."}, "notes": ["BoltzTraP2 interpolated the bands from 324 irreducible k-points. The sums over the Fermi surface are at 300 K, without spin–orbit coupling. The plasma frequency is Drude's, unscreened. All electrons are taken to have one mean free path λ, which isn't calculated. Correlations that make electrons heavier are left out."], "values": {"plasma_frequency_eV": 2.45, "rms_fermi_velocity_1e5_m_per_s": 4.58, "resistivity_times_mean_free_path_1e-16_ohm_m2": 37.9, "lowest_plasma_frequency_eV": 0.37, "highest_plasma_frequency_eV": 2.99, "resistivity_times_mean_free_path_along_best_axis_1e-16_ohm_m2": 25.5, "resistivity_times_mean_free_path_along_worst_axis_1e-16_ohm_m2": null}, "structure": {"cell": {"a": 4.019, "c": 9.055}, "sites": [["La", "1a", 0, 0, 0], ["La", "1b", 0.5, 0.5, 0.2762], ["Cu", "2c", 0.5, 0, 0.6302], ["As", "1a", 0, 0, 0.4798], ["O", "2c", 0.5, 0, 0.1371], ["Se", "1b", 0.5, 0.5, 0.806]], "relaxed_in": "r²SCAN", "starting_structure": "a calculated one from the Open Quantum Materials Database"}, "ground_state": {"method": "r²SCAN", "program": "dft", "energy_above_hull_meV_per_atom": 51, "magnetic_order": "none"}, "notes_on_the_results": {"notes": ["The plasma frequency is 2.99 eV in the ab plane and 0.37 along c, with a root mean square of 2.45. On their own k-mesh, these sums have 0.20 states per eV and atom at the Fermi level.", "The resistivity times λ is 25.5 × 10⁻¹⁶ Ω m² in the ab plane and 1400 along c, with a harmonic mean of 37.9. A product of over 999 isn't given as a value, since it is only rough, and the k-mesh's noise can make it far too low."]}, "run_times": {"this_property": ["r²SCAN single point with band energies, 2 runs (8 atoms, 294 k-points): 24 s (bands at 60 k-points) and 44 s (bands at 135 k-points) on 4 vCPUs (AMD EPYC).", "r²SCAN single point with band energies, 3 runs (8 atoms, 294 k-points): from 14 s (bands at 324 k-points) to 20 s (bands at 320 k-points) on 16 vCPUs, summing to 54 s.", "BoltzTraP2, band interpolation and Boltzmann transport, 3 runs (8 atoms, 3 bands): from 3 s (60 irreducible k-points) to 4 s (324 irreducible k-points) on 4 vCPUs (AMD EPYC), summing to 11 s.", "Together these used 20 vCPU-minutes."]}}